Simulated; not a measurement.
{"formula": "SnSi2O6", "space_group": "C2/c", "property": "Seebeck coefficient against doping and temperature", "of": {"carriers": "electrons"}, "method": {"name": "Boltzmann equation at a constant relaxation time, on HSE06's bands with spin–orbit coupling, as our own script fitted them to its levels and r²SCAN's", "program": "The DFT code and BoltzTraP2 26.3.1", "known_error": "In our only tests with gaps over 1 eV in r²SCAN, on three oxides and TiCoSb, whose gaps reach 2.2 eV, it fell short of all 14 measured coefficients, typically by a third."}, "notes": ["BoltzTraP2 interpolated the bands from 194 k-points that symmetry leaves distinct, and misses further points near the edges by about 1 meV.", "Each mass is that of one parabolic band with as many electrons and the same conductivity or Seebeck coefficient.", "The values without an axis are for grains of all orientations side by side. In so low a symmetry the axes are the conductivity's principal ones, which are found anew at each doping and temperature.", "While one sign of carrier conducts, the coefficient depends on how the relaxation time changes with energy, and not on its length. The second set of values has scattering in proportion to the density of states, which in doped crystals missed measurements by more, nearly always falling short, and sometimes had the wrong sign.", "The highest power factor is sought among the dopings of 10¹⁷ to 10²¹ per cm³ that give the coefficient the carriers' own sign, and leave the Fermi level within 0.5 eV of the gap.", "Doping only moves the Fermi level in the static crystal's bands, which is crude at 10²¹ per cm³. Phonon drag and polarons are left out, and whether the crystal can be so doped or so heated isn't calculated.", "The remaining notes are on the crystal's structure and ground state.", "The gap in r²SCAN is typically 20 to 30% too narrow, by our tests."], "caution": "Some of these results are doubtful; see the notes after them.", "values": {"net_doping_per_cm3": [1e+18, 1e+19, 1e+20, 1e+21], "seebeck_coefficient_microvolt_per_K": {"300 K": [-400, -210, -67, null], "600 K": [-491, -296, -123, null], "900 K": [-545, -349, -165, null]}, "seebeck_coefficient_with_scattering_by_density_of_states_microvolt_per_K": {"300 K": [-351, -166, -42, null], "600 K": [-441, -247, -84, null], "900 K": [-492, -296, -118, null]}, "seebeck_coefficient_by_axis_microvolt_per_K": {"best conducting": {"300 K": [-401, -210, -68, null], "600 K": [-492, -296, -123, null], "900 K": [-546, -349, -166, null]}, "second": {"300 K": [-401, -210, -68, null], "600 K": [-492, -296, -123, null], "900 K": [-546, -349, -165, null]}, "third": {"300 K": [-400, -210, -67, null], "600 K": [-491, -295, -122, null], "900 K": [-544, -348, -164, null]}}, "conductivity_over_relaxation_time_1e18_per_ohm_m_s": {"300 K": [0.057, 0.56, 5.3, null], "600 K": [0.055, 0.54, 5.2, null], "900 K": [0.053, 0.52, 5.0, null]}, "conductivity_over_relaxation_time_by_axis_1e18_per_ohm_m_s": {"best conducting": {"300 K": [0.064, 0.63, 6.0, null], "600 K": [0.062, 0.61, 5.9, null], "900 K": [0.059, 0.59, 5.7, null]}, "second": {"300 K": [0.058, 0.57, 5.4, null], "600 K": [0.056, 0.55, 5.3, null], "900 K": [0.053, 0.53, 5.1, null]}, "third": {"300 K": [0.049, 0.49, 4.6, null], "600 K": [0.047, 0.47, 4.4, null], "900 K": [0.045, 0.45, 4.3, null]}}, "fermi_level_above_the_conduction_band_bottom_eV": {"300 K": [-0.06, 0.01, 0.15, null], "600 K": [-0.17, -0.04, 0.14, null], "900 K": [-0.3, -0.12, 0.11, null]}, "conductivity_mass_in_electron_masses": {"300 K": [0.5, 0.5, 0.53, null], "600 K": [0.52, 0.52, 0.54, null], "900 K": [0.54, 0.54, 0.56, null]}, "seebeck_mass_in_electron_masses": {"300 K": [0.48, 0.49, 0.5, null], "600 K": [0.49, 0.49, 0.5, null], "900 K": [0.5, 0.5, 0.51, null]}, "highest_power_factor_over_relaxation_time_1e10_W_per_m_K2_s": {"300 K": 2.9, "600 K": 7.9, "900 K": 14}, "doping_at_that_power_factor_per_cm3": {"300 K": 3e+19, "600 K": 8e+19, "900 K": 1e+20}, "seebeck_coefficient_at_that_power_factor_microvolt_per_K": {"300 K": -130, "600 K": -135, "900 K": -139}, "gap_of_these_bands_eV": 5.26}, "structure": {"cell": {"a": 9.703, "b": 8.918, "c": 5.355, "beta": 109.58}, "sites": [["Sn", "4e", 0, 0.1085, 0.25], ["Si", "8f", 0.1982, 0.4163, 0.2387], ["O", "8f", 0.1195, 0.0689, 0.6461], ["O", "8f", 0.143, 0.4934, 0.462], ["O", "8f", 0.1474, 0.2452, 0.1973]], "relaxed_in": "r²SCAN", "starting_structure": "a calculated one from the Materials Project"}, "ground_state": {"method": "r²SCAN", "program": "dft", "energy_above_hull_meV_per_atom": 52, "magnetic_order": "none"}, "notes_on_the_results": {"notes": ["The bands are r²SCAN's, corrected by a fit to HSE06's own levels at 39 k-points. Near the edges the fit misses a point that is left out of it by about 2 meV, on average.", "The bands have a gap of 5.26 eV, against a gap of 4.12 eV in r²SCAN with spin–orbit coupling.", "Within 0.3 eV of their bottom, the conduction bands have minima at Γ (one valley).", "A null Seebeck coefficient at one doping is where the Fermi level would lie over 0.5 eV beyond the gap, which wasn't calculated."]}, "run_times": {"this_property": ["r²SCAN+SOC single point with band energies, 6 runs (18 atoms, 45 k-points): from 9 s (bands at 3 k-points) to 25 s (bands at 68 k-points) on 16 vCPUs (AMD EPYC), summing to 1.8 min.", "Gaussian-process model of a hybrid's correction to the bands, 3 runs: 1 to 2 s each on 4 vCPUs (AMD EPYC), summing to 4 s.", "HSE06+SOC single point with band energies, 2 runs (18 atoms, 18 k-points, light settings): 76 s (bands at 13 k-points) and 91 s (bands at 18 k-points) on 16 vCPUs (AMD EPYC).", "BoltzTraP2, band interpolation and Boltzmann transport (18 atoms, 11 bands, 194 irreducible k-points): 6 s on 4 vCPUs (AMD EPYC).", "BoltzTraP2, band interpolation and search for valleys (18 atoms, 11 bands, 194 irreducible k-points): 3 s on 4 vCPUs (AMD EPYC).", "Together these used 74 vCPU-minutes."]}}